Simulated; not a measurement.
{"formula": "CoRh8", "space_group": "I4/mmm", "property": "magnetic ground state among collinear orders", "method": {"name": "r²SCAN", "program": "dft", "known_error": "On metals of V to Ni other than oxides and halides in our tests, it told rightly whether a magnet has a net moment or is an antiferromagnet in 82 of 96, made strong magnets' net moments 14% too large on average, and gave moments to 13 of 22 that have no magnetic order. Its competing phases and elements may have used any of our builds. Put on one zero, their energies agreed within 0.13 meV per atom in nine of ten, but about one magnetic run in fifty ended in another state."}, "notes": ["The moments are spins alone, and a site's is that within a sphere whose radius is about 0.4 of its atom's shortest bond.", "A label such as Rh1 counts that element's sites, in the structure's order.", "r²SCAN puts the magnetic metals Cr, Fe and Co too low in energy beside many of their compounds, so one that has been made can seem unstable, most of all where that element is among its competing phases.", "Plain r²SCAN's moments in the antiferromagnetic metals that we tested were about right where the measured ones are large, but 1 to 2 μB too high where those are about 2 μB or less. Plain r²SCAN also gives moments, small or large, to many metals that have no magnetic order."], "caution": "Some of these results are doubtful; see the notes after them.", "structure": {"cell": {"a": 8.015, "c": 3.78}, "sites": [["Co", "2a", 0, 0, 0], ["Rh", "8h", 0.3358, 0.3358, 0], ["Rh", "8i", 0.3313, 0, 0]], "relaxed_in": "r²SCAN", "starting_structure": "a calculated one from the Open Quantum Materials Database"}, "values": {"magnetic_order": "antiferromagnetic", "kind_of_order_is_decided_in_this_method": true, "net_moment_μB_per_formula_unit": 0.0, "site_moments_μB": {"Co": [2.17, -2.17], "Rh1": [0.3, -0.3, 0.26, -0.26], "Rh2": [0.19, -0.19]}, "list_of_orders": [{"order": "the ground state's order (spins opposed in none of the Co–Co pairs at 3.78 Å and half at 5.97 Å)", "energy_meV_per_magnetic_atom": -59}, {"order": "spins opposed in none of the Co–Co pairs at 3.78 Å and all at 5.97 Å", "energy_meV_per_magnetic_atom": -46}, {"order": "spins opposed in all of the Co–Co pairs at 3.78 Å and half at 5.97 Å", "energy_meV_per_magnetic_atom": -1.7}, {"order": "parallel spins", "energy_meV_per_magnetic_atom": 0}]}, "ground_state": {"method": "r²SCAN", "program": "dft", "energy_above_hull_meV_per_atom": 36}, "notes_on_the_results": {"notes": ["By their coarse meshes of k-points, the list's energies can be several meV off.", "Spins are parallel out to 3.78 Å, and opposed in half of the Co–Co pairs at 5.97 Å and in none at 7.56 Å. The spins form alternating (110) layers, 5.7 Å apart.", "This is the lowest state found from five collinear starts. The list's distances and energies, per Co, are from rougher runs with fewer k-points, on the structure relaxed from parallel spins. With the two compared states relaxed and with the full k-points, this state lies 69 meV per Co below parallel spins. The list leaves out the state without moments, which lies at +362."]}}